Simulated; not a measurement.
{"formula": "V2Mo2Al", "space_group": "C2/m", "property": "orbital make-up of the electronic states", "method": {"name": "r²SCAN, with Löwdin's projections of the states", "program": "our DFT code", "known_error": "In our tests on 61 crystals, our DFT code and VASP agreed within 0.05 eV on a centre and 1 point on a share nine times in ten, but another choice of orbitals often changes a share by 10 to 60% of itself, and typically moves a centre by 0.1 eV, or by 0.3 for an early metal's d and 0.7 for a metal's p."}, "notes": ["Our DFT code projects the states on free atoms' orbitals, made orthogonal by Löwdin's method, and our own script averages over energy, so counts and shares are approximate.", "A shell's centre is the mean energy of the middle 80% of its filled states, over all its element's atoms, and its marks are the means around their 10% and 90% points. Its count includes its share of the bonds, so a formally empty shell has one too.", "Energies are from the Fermi level, and states are counted down to −17 eV. A shell may have gaps between its marks, so its centre is a mean and needn't be a level. Weight in a distant band can pull a mark far out, and the centre too.", "Densities of states are of both spins, and are converged to about 5%, except beside narrow peaks and in dips. Those at the Fermi level are averaged over about 0.1 eV, so beside a steep edge they take in its tail.", "The rest of the states lies in shells that aren't named, such as most elements' outer s, or in no orbital, as between the atoms. Most metals' empty p shells aren't projected on, so their neighbours' counts and shares take in part of that weight."], "caution": "The crystal's structure or ground state is in some doubt; see the notes after the results.", "values": {"filled_shells": {"V 3d": {"electrons_per_atom": 3.9, "centre_eV": -1.45, "lower_mark_eV": -3.4, "upper_mark_eV": -0.3}, "Mo 4d": {"electrons_per_atom": 5.4, "centre_eV": -2.21, "lower_mark_eV": -4.1, "upper_mark_eV": -0.6}, "Al 3p": {"electrons_per_atom": 2.4, "centre_eV": -2.84, "lower_mark_eV": -4.6, "upper_mark_eV": -0.6}}, "states_at_the_fermi_level_per_eV_per_atom": 0.95, "mean_states_per_eV_per_atom_in_ranges_from_the_fermi_level": {"−1.5 to 0 eV": 1.24, "−0.3 to 0 eV": 1.08, "0 to 0.3 eV": 0.7, "0 to 1.5 eV": 0.58}, "shares_at_the_fermi_level_percent": {"V 3d": 54, "Mo 4d": 29, "Al 3p": 8, "the rest": 9}, "states_at_the_fermi_level_per_eV_per_atom_of_its_element": {"V 3d": 1.28, "Mo 4d": 0.69, "Al 3p": 0.39}}, "structure": {"cell": {"a": 9.177, "b": 4.339, "c": 7.617, "beta": 106.61}, "sites": [["V", "4i", 0.0617, 0, 0.3492], ["V", "4i", 0.1424, 0, 0.0439], ["Mo", "4i", 0.3565, 0, 0.4521], ["Mo", "4i", 0.4386, 0, 0.144], ["Al", "4i", 0.2506, 0, 0.7528]], "relaxed_in": "r²SCAN", "starting_structure": "a calculated one from the Alexandria database"}, "ground_state": {"method": "r²SCAN", "program": "our DFT code", "energy_above_hull_meV_per_atom": 85, "magnetic_order": "antiferromagnetic", "kind_of_order_is_decided_in_this_method": false}, "notes_on_the_results": {"notes": ["Within 1.5 eV of the Fermi level the density of states, per eV and atom and averaged over about 0.1 eV, is highest (1.54) at −0.95 eV. It stays above half of that from −2.43 to +0.08 eV, which reaches beyond those 1.5 eV. Within 1.5 eV of the Fermi level it is lowest (0.49) at +1.25 eV.", "The remaining notes are on the crystal's structure and ground state.", "The magnetic order is undecided, since the lowest states are too close to rank with confidence. DFT often gives a metal weak moments that the real one lacks, so this one's may not be real."]}, "run_times": {"this_property": ["Our DFT code, r²SCAN single point with density of states (10 atoms, 405 k-points, 2,601-point k-mesh for the density of states, spin-polarised): 3.9 min on 16 vCPUs (Intel Xeon)."]}}